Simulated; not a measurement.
{"material": "amorphous P₀.₆Ti₀.₄O₂.₃ on 4H-SiC", "family": "amorphous insulators on GaN and silicon carbide", "design": {"channel": "4H-SiC", "host": "P", "guest": "Ti", "share": 0.4, "nitrogen": 0}, "what": "one periodic stack of amorphous P₀.₆Ti₀.₄O₂.₃ and 4H-SiC(0001), with two interfaces", "formula": "Ti12C120H24O81P18Si120", "method": "Quenched from the melt with the learned potential PET-MAD, and partly relaxed in r²SCAN with the channel's inner planes held. The barriers use this stack's line-up, HSE06 edges for the channel, and dielectric-dependent PBE0 edges for the vibrating glass. The channel is two mirrored halves, whose backs are capped with hydrogen and face each other across a gap.", "check_against_measurements": {"summary": "Barriers for holes were compared with 18 photoemission values from three groups, mostly of simple oxides on GaN. A change of insulator within one group's values was 0.63 eV off, against 1.03 eV for predicting no change, but among the metal oxides alone it was hardly better than predicting no change. Barriers for electrons failed the same check (1.6 eV off, no better than no change), and oxynitrides, the interface's own dipole and the other properties are unchecked.", "properties": {"barrier for holes": {"bar": "missed, with an error in a change of 0.63 eV, where 0.5 was allowed and predicting no change gives 1.03", "least_change_taken_as_resolved": "0.65 eV"}}, "failed": {"barrier for electrons": "an error in a change of 1.63 eV, against a bar of 0.50 and 1.60 for predicting no change"}}, "caveats": ["The hybrid's gaps of these glasses can miss those of real films by about 2 eV either way. Silica's is 9.9 eV against a measured 8.9 (Afanas'ev and Stesmans, 2000), and MgO's barriers on GaN are 2.3 eV for holes and 0.1 for electrons, against a measured 1.2 and 2.8 (Supardan and colleagues, 2019)."], "caution": "Some of these results are doubtful; see the notes after them.", "quench_ps": 14.1, "barriers_ev": {"electrons": 0.566, "holes": 2.606}, "r2scan_gap_at_one_k_point_ev": 1.457, "largest_force_left_ev_angstrom": 0.059, "structure_from_learned_potential": {"lattice_angstrom": [[9.228, 5.328, 0.0], [-9.228, 5.328, 0.0], [0.0, 0.0, 47.122]], "sites_fractional": [["Si", 0.0019, 0.5046, 0.5818], ["Si", 0.1671, 0.8331, 0.582], ["Si", 0.0063, 0.006, 0.5835], ["Si", 0.1654, 0.3376, 0.5802], ["Si", 0.3355, 0.6724, 0.5799], ["Si", 0.3332, 0.1695, 0.5812], ["Si", 0.5032, 0.5023, 0.581], ["Si", 0.667, 0.8403, 0.5836], ["Si", 0.4996, 0.0018, 0.5822], ["Si", 0.6663, 0.338, 0.581], ["Si", 0.83, 0.6662, 0.5819], ["Si", 0.8285, 0.1663, 0.5833], ["C", 0.1669, 0.6684, 0.5671], ["C", 0.3326, 0.0013, 0.5688], ["C", 0.1675, 0.1711, 0.568], ["C", 0.3358, 0.5031, 0.5686], ["C", 0.5024, 0.8376, 0.5679], ["C", 0.4997, 0.3352, 0.5676], ["C", 0.6669, 0.6722, 0.5688], ["C", 0.8365, 0.0033, 0.5699], ["C", 0.6655, 0.17, 0.5688], ["C", 0.8346, 0.5028, 0.5682], ["C", 0.9992, 0.8346, 0.57], ["C", 0.9961, 0.3341, 0.569], ["Si", 0.1665, 0.6671, 0.5278], ["Si", 0.3333, 0.9999, 0.5285], ["Si", 0.1664, 0.1672, 0.5281], ["Si", 0.3341, 0.5004, 0.5281], ["Si", 0.5008, 0.8344, 0.5282], ["Si", 0.4998, 0.3334, 0.5279], ["Si", 0.6669, 0.6683, 0.5285], ["Si", 0.834, 0.0005, 0.5291], ["Si", 0.6665, 0.1672, 0.5285], ["Si", 0.8338, 0.5006, 0.5281], ["Si", 0.9995, 0.8334, 0.5289], ["Si", 0.9985, 0.3329, 0.5285], ["C", 0.1667, 0.5, 0.5149], ["C", 0.3333, 0.8333, 0.5149], ["C", 0.1667, 1.0, 0.5149], ["C", 0.3333, 0.3333, 0.5149], ["C", 0.5, 0.6667, 0.5149], ["C", 0.5, 0.1667, 0.5149], ["C", 0.6667, 0.5, 0.5149], ["C", 0.8333, 0.8333, 0.5149], ["C", 0.6667, 1.0, 0.5149], ["C", 0.8333, 0.3333, 0.5149], ["C", 0.0, 0.6667, 0.5149], ["C", 0.0, 0.1667, 0.5149], ["Si", 0.1667, 0.5, 0.4747], ["Si", 0.3333, 0.8333, 0.4747], ["Si", 0.1667, 1.0, 0.4747], ["Si", 0.3333, 0.3333, 0.4747], ["Si", 0.5, 0.6667, 0.4747], ["Si", 0.5, 0.1667, 0.4747], ["Si", 0.6667, 0.5, 0.4747], ["Si", 0.8333, 0.8333, 0.4747], ["Si", 0.6667, 1.0, 0.4747], ["Si", 0.8333, 0.3333, 0.4747], ["Si", 0.0, 0.6667, 0.4747], ["Si", 0.0, 0.1667, 0.4747], ["C", 0.1667, 0.6667, 0.4613], ["C", 0.3333, 0.0, 0.4613], ["C", 0.1667, 0.1667, 0.4613], ["C", 0.3333, 0.5, 0.4613], ["C", 0.5, 0.8333, 0.4613], ["C", 0.5, 0.3333, 0.4613], ["C", 0.6667, 0.6667, 0.4613], ["C", 0.8333, 0.0, 0.4613], ["C", 0.6667, 0.1667, 0.4613], ["C", 0.8333, 0.5, 0.4613], ["C", 0.0, 0.8333, 0.4613], ["C", 0.0, 0.3333, 0.4613], ["Si", 0.1667, 0.6667, 0.4212], ["Si", 0.3333, 0.0, 0.4212], ["Si", 0.1667, 0.1667, 0.4212], ["Si", 0.3333, 0.5, 0.4212], ["Si", 0.5, 0.8333, 0.4212], ["Si", 0.5, 0.3333, 0.4212], ["Si", 0.6667, 0.6667, 0.4212], ["Si", 0.8333, 0.0, 0.4212], ["Si", 0.6667, 0.1667, 0.4212], ["Si", 0.8333, 0.5, 0.4212], ["Si", 0.0, 0.8333, 0.4212], ["Si", 0.0, 0.3333, 0.4212], ["C", 1.0, 0.5, 0.408], ["C", 0.1667, 0.8333, 0.408], ["C", 0.0, 0.0, 0.408], ["C", 0.1667, 0.3333, 0.408], ["C", 0.3333, 0.6667, 0.408], ["C", 0.3333, 0.1667, 0.408], ["C", 0.5, 0.5, 0.408], ["C", 0.6667, 0.8333, 0.408], ["C", 0.5, 1.0, 0.408], ["C", 0.6667, 0.3333, 0.408], ["C", 0.8333, 0.6667, 0.408], ["C", 0.8333, 0.1667, 0.408], ["Si", 1.0, 0.5, 0.3678], ["Si", 0.1667, 0.8333, 0.3678], ["Si", 0.0, 0.0, 0.3678], ["Si", 0.1667, 0.3333, 0.3678], ["Si", 0.3333, 0.6667, 0.3678], ["Si", 0.3333, 0.1667, 0.3678], ["Si", 0.5, 0.5, 0.3678], ["Si", 0.6667, 0.8333, 0.3678], ["Si", 0.5, 1.0, 0.3678], ["Si", 0.6667, 0.3333, 0.3678], ["Si", 0.8333, 0.6667, 0.3678], ["Si", 0.8333, 0.1667, 0.3678], ["C", 0.1667, 0.6667, 0.3544], ["C", 0.3333, 0.0, 0.3544], ["C", 0.1667, 0.1667, 0.3544], ["C", 0.3333, 0.5, 0.3544], ["C", 0.5, 0.8333, 0.3544], ["C", 0.5, 0.3333, 0.3544], ["C", 0.6667, 0.6667, 0.3544], ["C", 0.8333, 0.0, 0.3544], ["C", 0.6667, 0.1667, 0.3544], ["C", 0.8333, 0.5, 0.3544], ["C", 0.0, 0.8333, 0.3544], ["C", 0.0, 0.3333, 0.3544], ["H", 0.1667, 0.6667, 0.3317], ["H", 0.3333, 0.0, 0.3317], ["H", 0.1667, 0.1667, 0.3317], ["H", 0.3333, 0.5, 0.3317], ["H", 0.5, 0.8333, 0.3317], ["H", 0.5, 0.3333, 0.3317], ["H", 0.6667, 0.6667, 0.3317], ["H", 0.8333, 0.0, 0.3317], ["H", 0.6667, 0.1667, 0.3317], ["H", 0.8333, 0.5, 0.3317], ["H", 0.0, 0.8333, 0.3317], ["H", 0.0, 0.3333, 0.3317], ["Si", 0.0087, 0.5098, 0.9989], ["Si", 0.1636, 0.8319, 0.0006], ["Si", 0.993, 0.003, 0.9986], ["Si", 0.1653, 0.3302, 0.9992], ["Si", 0.3373, 0.6667, 0.003], ["Si", 0.3375, 0.1657, 0.9998], ["Si", 0.4998, 0.5021, 0.0022], ["Si", 0.665, 0.8364, 0.0006], ["Si", 0.4929, 0.9899, 0.9994], ["Si", 0.6679, 0.3431, 0.9993], ["Si", 0.8298, 0.6691, 0.0017], ["Si", 0.8302, 0.1684, 0.0007], ["C", 0.1698, 0.6701, 0.0143], ["C", 0.3308, 0.9983, 0.0132], ["C", 0.167, 0.164, 0.012], ["C", 0.3307, 0.4953, 0.014], ["C", 0.5014, 0.8335, 0.0154], ["C", 0.5, 0.3343, 0.0137], ["C", 0.665, 0.6694, 0.0146], ["C", 0.8312, 0.0028, 0.0143], ["C", 0.6612, 0.1691, 0.0112], ["C", 0.8374, 0.5038, 0.0129], ["C", 0.9972, 0.8365, 0.0125], ["C", 0.0004, 0.3372, 0.012], ["Si", 0.167, 0.6673, 0.0539], ["Si", 0.3328, 0.9995, 0.0533], ["Si", 0.1667, 0.1658, 0.0528], ["Si", 0.3327, 0.4986, 0.0539], ["Si", 0.5007, 0.8338, 0.0543], ["Si", 0.4999, 0.333, 0.0537], ["Si", 0.6663, 0.6676, 0.0541], ["Si", 0.833, 0.0003, 0.0537], ["Si", 0.6653, 0.1671, 0.0527], ["Si", 0.8343, 0.5003, 0.0533], ["Si", 0.9994, 0.8344, 0.0532], ["Si", 0.0003, 0.3344, 0.0529], ["C", 0.1667, 0.5, 0.0667], ["C", 0.3333, 0.8333, 0.0667], ["C", 0.1667, 1.0, 0.0667], ["C", 0.3333, 0.3333, 0.0667], ["C", 0.5, 0.6667, 0.0667], ["C", 0.5, 0.1667, 0.0667], ["C", 0.6667, 0.5, 0.0667], ["C", 0.8333, 0.8333, 0.0667], ["C", 0.6667, 1.0, 0.0667], ["C", 0.8333, 0.3333, 0.0667], ["C", 0.0, 0.6667, 0.0667], ["C", 0.0, 0.1667, 0.0667], ["Si", 0.1667, 0.5, 0.1069], ["Si", 0.3333, 0.8333, 0.1069], ["Si", 0.1667, 1.0, 0.1069], ["Si", 0.3333, 0.3333, 0.1069], ["Si", 0.5, 0.6667, 0.1069], ["Si", 0.5, 0.1667, 0.1069], ["Si", 0.6667, 0.5, 0.1069], ["Si", 0.8333, 0.8333, 0.1069], ["Si", 0.6667, 1.0, 0.1069], ["Si", 0.8333, 0.3333, 0.1069], ["Si", 0.0, 0.6667, 0.1069], ["Si", 0.0, 0.1667, 0.1069], ["C", 0.1667, 0.6667, 0.1202], ["C", 0.3333, 0.0, 0.1202], ["C", 0.1667, 0.1667, 0.1202], ["C", 0.3333, 0.5, 0.1202], ["C", 0.5, 0.8333, 0.1202], ["C", 0.5, 0.3333, 0.1202], ["C", 0.6667, 0.6667, 0.1202], ["C", 0.8333, 0.0, 0.1202], ["C", 0.6667, 0.1667, 0.1202], ["C", 0.8333, 0.5, 0.1202], ["C", 0.0, 0.8333, 0.1202], ["C", 0.0, 0.3333, 0.1202], ["Si", 0.1667, 0.6667, 0.1603], ["Si", 0.3333, 0.0, 0.1603], ["Si", 0.1667, 0.1667, 0.1603], ["Si", 0.3333, 0.5, 0.1603], ["Si", 0.5, 0.8333, 0.1603], ["Si", 0.5, 0.3333, 0.1603], ["Si", 0.6667, 0.6667, 0.1603], ["Si", 0.8333, 0.0, 0.1603], ["Si", 0.6667, 0.1667, 0.1603], ["Si", 0.8333, 0.5, 0.1603], ["Si", 0.0, 0.8333, 0.1603], ["Si", 0.0, 0.3333, 0.1603], ["C", 1.0, 0.5, 0.1735], ["C", 0.1667, 0.8333, 0.1735], ["C", 0.0, 0.0, 0.1735], ["C", 0.1667, 0.3333, 0.1735], ["C", 0.3333, 0.6667, 0.1735], ["C", 0.3333, 0.1667, 0.1735], ["C", 0.5, 0.5, 0.1735], ["C", 0.6667, 0.8333, 0.1735], ["C", 0.5, 1.0, 0.1735], ["C", 0.6667, 0.3333, 0.1735], ["C", 0.8333, 0.6667, 0.1735], ["C", 0.8333, 0.1667, 0.1735], ["Si", 1.0, 0.5, 0.2137], ["Si", 0.1667, 0.8333, 0.2137], ["Si", 0.0, 0.0, 0.2137], ["Si", 0.1667, 0.3333, 0.2137], ["Si", 0.3333, 0.6667, 0.2137], ["Si", 0.3333, 0.1667, 0.2137], ["Si", 0.5, 0.5, 0.2137], ["Si", 0.6667, 0.8333, 0.2137], ["Si", 0.5, 1.0, 0.2137], ["Si", 0.6667, 0.3333, 0.2137], ["Si", 0.8333, 0.6667, 0.2137], ["Si", 0.8333, 0.1667, 0.2137], ["C", 0.1667, 0.6667, 0.2271], ["C", 0.3333, 0.0, 0.2271], ["C", 0.1667, 0.1667, 0.2271], ["C", 0.3333, 0.5, 0.2271], ["C", 0.5, 0.8333, 0.2271], ["C", 0.5, 0.3333, 0.2271], ["C", 0.6667, 0.6667, 0.2271], ["C", 0.8333, 0.0, 0.2271], ["C", 0.6667, 0.1667, 0.2271], ["C", 0.8333, 0.5, 0.2271], ["C", 0.0, 0.8333, 0.2271], ["C", 0.0, 0.3333, 0.2271], ["H", 0.1667, 0.6667, 0.2498], ["H", 0.3333, 0.0, 0.2498], ["H", 0.1667, 0.1667, 0.2498], ["H", 0.3333, 0.5, 0.2498], ["H", 0.5, 0.8333, 0.2498], ["H", 0.5, 0.3333, 0.2498], ["H", 0.6667, 0.6667, 0.2498], ["H", 0.8333, 0.0, 0.2498], ["H", 0.6667, 0.1667, 0.2498], ["H", 0.8333, 0.5, 0.2498], ["H", 0.0, 0.8333, 0.2498], ["H", 0.0, 0.3333, 0.2498], ["O", 0.2026, 0.0922, 0.9252], ["O", 0.4032, 0.9609, 0.7918], ["O", 0.6645, 0.3642, 0.6158], ["O", 0.0067, 0.2661, 0.6582], ["Ti", 0.1167, 0.2132, 0.9308], ["O", 0.5263, 0.5002, 0.616], ["O", 0.9035, 0.7053, 0.7269], ["O", 0.1224, 0.4897, 0.7981], ["P", 0.593, 0.1087, 0.9111], ["Ti", 0.1815, 0.6672, 0.6344], ["Ti", 0.5386, 0.8967, 0.7927], ["O", 0.4468, 0.7319, 0.8119], ["O", 0.1659, 0.8109, 0.8174], ["P", 0.9479, 0.8282, 0.7454], ["P", 0.3414, 0.6795, 0.7426], ["O", 0.4272, 0.0655, 0.9204], ["O", 0.725, 0.0211, 0.7737], ["O", 0.4085, 0.9687, 0.7025], ["O", 0.9534, 0.5617, 0.7773], ["O", 0.6075, 0.0134, 0.8289], ["O", 0.3231, 0.5313, 0.7427], ["O", 0.6658, 0.8469, 0.9657], ["O", 0.7482, 0.616, 0.8071], ["O", 0.0019, 0.2036, 0.709], ["P", 0.1658, 0.3677, 0.6473], ["O", 0.6082, 0.9772, 0.9205], ["O", 0.2397, 0.7233, 0.9292], ["O", 0.4669, 0.664, 0.919], ["O", 0.0188, 0.5221, 0.6166], ["O", 0.704, 0.2517, 0.9199], ["O", 0.6714, 0.3891, 0.9645], ["O", 0.2389, 0.3679, 0.9118], ["P", 0.0703, 0.4771, 0.8315], ["O", 0.5006, 0.8458, 0.6689], ["O", 0.2088, 0.5158, 0.6581], ["O", 0.5762, 0.0994, 0.877], ["O", 0.801, 0.1495, 0.6177], ["O", 0.1605, 0.313, 0.9651], ["O", 0.0381, 0.5441, 0.9644], ["P", 0.4593, 0.1149, 0.6836], ["O", 0.3092, 0.3058, 0.7155], ["O", 0.7926, 0.0443, 0.6743], ["P", 0.953, 0.1302, 0.6795], ["P", 0.8239, 0.9583, 0.778], ["O", 0.9335, 0.115, 0.9164], ["O", 0.2225, 0.5732, 0.8458], ["O", 0.0663, 0.9832, 0.7363], ["O", 0.4747, 0.8, 0.756], ["O", 0.4503, 0.835, 0.8666], ["O", 0.3723, 0.1666, 0.9651], ["O", 0.663, 0.861, 0.6182], ["O", 0.7321, 0.848, 0.803], ["O", 0.5241, 0.509, 0.9672], ["O", 0.1438, 0.8142, 0.9661], ["P", 0.5057, 0.9839, 0.8531], ["O", 0.9133, 0.8151, 0.8344], ["O", 0.5098, 0.9992, 0.6166], ["O", 0.4989, 0.232, 0.7069], ["P", 0.2927, 0.9602, 0.8127], ["O", 0.9666, 0.0123, 0.9643], ["P", 0.7552, 0.742, 0.8245], ["Ti", 0.4293, 0.7842, 0.9407], ["O", 0.8215, 0.1592, 0.9661], ["O", 0.3258, 0.1685, 0.6156], ["O", 0.542, 0.4129, 0.7459], ["O", 0.3762, 0.0066, 0.8431], ["O", 0.8009, 0.6561, 0.9668], ["O", 0.0392, 0.0232, 0.6177], ["Ti", 0.1659, 0.3346, 0.7319], ["O", 0.0093, 0.83, 0.7763], ["O", 0.2325, 0.7713, 0.67], ["O", 0.6385, 0.7117, 0.8458], ["O", 0.3296, 0.6788, 0.6145], ["O", 0.1752, 0.2581, 0.7637], ["Ti", 0.4386, 0.4908, 0.9065], ["O", 0.3545, 0.6566, 0.9694], ["O", 0.449, 0.3097, 0.919], ["O", 0.975, 0.0556, 0.7875], ["P", 0.6619, 0.4982, 0.6304], ["O", 0.3411, 0.1497, 0.7506], ["Ti", 0.1649, 0.0838, 0.7694], ["O", 0.3181, 0.0808, 0.6691], ["P", 0.0932, 0.6843, 0.9434], ["O", 0.8114, 0.8574, 0.7528], ["O", 0.2061, 0.6734, 0.7584], ["O", 0.6572, 0.4937, 0.6611], ["P", 0.6664, 0.5257, 0.9524], ["O", 0.9841, 0.5598, 0.8323], ["P", 0.3637, 0.1624, 0.9316], ["Ti", 0.8052, 0.0158, 0.9441], ["O", 0.8, 0.6367, 0.6168], ["O", 0.2554, 0.3005, 0.657], ["P", 0.0674, 0.5243, 0.7697], ["O", 0.2505, 0.0718, 0.8054], ["O", 0.5852, 0.1385, 0.6663], ["O", 0.1604, 0.3543, 0.6148], ["O", 0.0369, 0.4111, 0.7478], ["P", 0.3744, 0.8267, 0.6857], ["Ti", 0.1924, 0.1055, 0.6445], ["Ti", 0.4227, 0.6599, 0.8485], ["O", 0.3344, 0.715, 0.7108], ["P", 0.4292, 0.2873, 0.7312], ["O", 0.0356, 0.052, 0.6726], ["Ti", 0.9584, 0.6878, 0.8085], ["Ti", 0.6535, 0.0046, 0.6399], ["O", 0.4661, 0.945, 0.9666], ["O", 0.4238, 0.5141, 0.87], ["O", 0.9801, 0.6675, 0.9241], ["O", 0.9929, 0.3284, 0.8416], ["O", 0.1691, 0.8181, 0.6167], ["O", 0.655, 0.5546, 0.9221]]}, "structure_after_r2scan": {"lattice_angstrom": [[9.228, 5.328, 0.0], [-9.228, 5.328, 0.0], [0.0, 0.0, 47.122]], "sites_fractional": [["Si", 0.0012, 0.5029, 0.5814], ["Si", 0.1671, 0.8314, 0.582], ["Si", 0.0069, 0.0042, 0.5829], ["Si", 0.1644, 0.3353, 0.5801], ["Si", 0.3344, 0.6702, 0.5799], ["Si", 0.334, 0.1686, 0.5804], ["Si", 0.5028, 0.5007, 0.5808], ["Si", 0.6666, 0.8373, 0.5827], ["Si", 0.4995, 0.9998, 0.5819], ["Si", 0.6662, 0.3365, 0.5807], ["Si", 0.8296, 0.6645, 0.5816], ["Si", 0.8286, 0.1642, 0.5829], ["C", 0.1667, 0.6671, 0.567], ["C", 0.3326, 0.9997, 0.5686], ["C", 0.1678, 0.1704, 0.5677], ["C", 0.3348, 0.5011, 0.5688], ["C", 0.5015, 0.8353, 0.5677], ["C", 0.5, 0.3342, 0.5672], ["C", 0.6666, 0.6702, 0.5684], ["C", 0.8367, 0.0015, 0.5695], ["C", 0.6654, 0.1687, 0.5688], ["C", 0.8343, 0.5014, 0.5679], ["C", 0.9991, 0.8326, 0.5699], ["C", 0.996, 0.3326, 0.5688], ["Si", 0.1664, 0.6669, 0.5277], ["Si", 0.3333, 0.9994, 0.5284], ["Si", 0.1664, 0.1671, 0.528], ["Si", 0.334, 0.5001, 0.5281], ["Si", 0.5005, 0.8338, 0.5281], ["Si", 0.4999, 0.3332, 0.5278], ["Si", 0.6668, 0.6679, 0.5283], ["Si", 0.8342, 0.0002, 0.529], ["Si", 0.6664, 0.1671, 0.5285], ["Si", 0.8338, 0.5003, 0.5281], ["Si", 0.9994, 0.8328, 0.5288], ["Si", 0.9983, 0.3326, 0.5284], ["C", 0.1667, 0.5, 0.5149], ["C", 0.3333, 0.8333, 0.5149], ["C", 0.1667, 1.0, 0.5149], ["C", 0.3333, 0.3333, 0.5149], ["C", 0.5, 0.6667, 0.5149], ["C", 0.5, 0.1667, 0.5149], ["C", 0.6667, 0.5, 0.5149], ["C", 0.8333, 0.8333, 0.5149], ["C", 0.6667, 1.0, 0.5149], ["C", 0.8333, 0.3333, 0.5149], ["C", 0.0, 0.6667, 0.5149], ["C", 0.0, 0.1667, 0.5149], ["Si", 0.1667, 0.5, 0.4747], ["Si", 0.3333, 0.8333, 0.4747], ["Si", 0.1667, 1.0, 0.4747], ["Si", 0.3333, 0.3333, 0.4747], ["Si", 0.5, 0.6667, 0.4747], ["Si", 0.5, 0.1667, 0.4747], ["Si", 0.6667, 0.5, 0.4747], ["Si", 0.8333, 0.8333, 0.4747], ["Si", 0.6667, 1.0, 0.4747], ["Si", 0.8333, 0.3333, 0.4747], ["Si", 0.0, 0.6667, 0.4747], ["Si", 0.0, 0.1667, 0.4747], ["C", 0.1667, 0.6667, 0.4613], ["C", 0.3333, 0.0, 0.4613], ["C", 0.1667, 0.1667, 0.4613], ["C", 0.3333, 0.5, 0.4613], ["C", 0.5, 0.8333, 0.4613], ["C", 0.5, 0.3333, 0.4613], ["C", 0.6667, 0.6667, 0.4613], ["C", 0.8333, 0.0, 0.4613], ["C", 0.6667, 0.1667, 0.4613], ["C", 0.8333, 0.5, 0.4613], ["C", 0.0, 0.8333, 0.4613], ["C", 0.0, 0.3333, 0.4613], ["Si", 0.1667, 0.6667, 0.4212], ["Si", 0.3333, 0.0, 0.4212], ["Si", 0.1667, 0.1667, 0.4212], ["Si", 0.3333, 0.5, 0.4212], ["Si", 0.5, 0.8333, 0.4212], ["Si", 0.5, 0.3333, 0.4212], ["Si", 0.6667, 0.6667, 0.4212], ["Si", 0.8333, 0.0, 0.4212], ["Si", 0.6667, 0.1667, 0.4212], ["Si", 0.8333, 0.5, 0.4212], ["Si", 0.0, 0.8333, 0.4212], ["Si", 0.0, 0.3333, 0.4212], ["C", 1.0, 0.5, 0.408], ["C", 0.1667, 0.8333, 0.408], ["C", 0.0, 0.0, 0.408], ["C", 0.1667, 0.3333, 0.408], ["C", 0.3333, 0.6667, 0.408], ["C", 0.3333, 0.1667, 0.408], ["C", 0.5, 0.5, 0.408], ["C", 0.6667, 0.8333, 0.408], ["C", 0.5, 1.0, 0.408], ["C", 0.6667, 0.3333, 0.408], ["C", 0.8333, 0.6667, 0.408], ["C", 0.8333, 0.1667, 0.408], ["Si", 1.0, 0.5, 0.3678], ["Si", 0.1667, 0.8333, 0.3678], ["Si", 0.0, 0.0, 0.3678], ["Si", 0.1667, 0.3333, 0.3678], ["Si", 0.3333, 0.6667, 0.3678], ["Si", 0.3333, 0.1667, 0.3678], ["Si", 0.5, 0.5, 0.3678], ["Si", 0.6667, 0.8333, 0.3678], ["Si", 0.5, 1.0, 0.3678], ["Si", 0.6667, 0.3333, 0.3678], ["Si", 0.8333, 0.6667, 0.3678], ["Si", 0.8333, 0.1667, 0.3678], ["C", 0.1667, 0.6667, 0.3544], ["C", 0.3333, 0.0, 0.3544], ["C", 0.1667, 0.1667, 0.3544], ["C", 0.3333, 0.5, 0.3544], ["C", 0.5, 0.8333, 0.3544], ["C", 0.5, 0.3333, 0.3544], ["C", 0.6667, 0.6667, 0.3544], ["C", 0.8333, 0.0, 0.3544], ["C", 0.6667, 0.1667, 0.3544], ["C", 0.8333, 0.5, 0.3544], ["C", 0.0, 0.8333, 0.3544], ["C", 0.0, 0.3333, 0.3544], ["H", 0.1667, 0.6667, 0.3317], ["H", 0.3333, 0.0, 0.3317], ["H", 0.1667, 0.1667, 0.3317], ["H", 0.3333, 0.5, 0.3317], ["H", 0.5, 0.8333, 0.3317], ["H", 0.5, 0.3333, 0.3317], ["H", 0.6667, 0.6667, 0.3317], ["H", 0.8333, 0.0, 0.3317], ["H", 0.6667, 0.1667, 0.3317], ["H", 0.8333, 0.5, 0.3317], ["H", 0.0, 0.8333, 0.3317], ["H", 0.0, 0.3333, 0.3317], ["Si", 0.0084, 0.5074, 0.9989], ["Si", 0.1635, 0.8297, 0.0003], ["Si", 0.9936, 0.0007, 0.9987], ["Si", 0.1655, 0.3278, 0.9989], ["Si", 0.337, 0.6639, 0.0026], ["Si", 0.3376, 0.1626, 0.9998], ["Si", 0.4996, 0.4995, 0.0019], ["Si", 0.6646, 0.8334, 0.0003], ["Si", 0.4923, 0.9868, 0.9989], ["Si", 0.6679, 0.3394, 0.9993], ["Si", 0.8298, 0.6663, 0.0016], ["Si", 0.8298, 0.1663, 0.0003], ["C", 0.1698, 0.668, 0.0141], ["C", 0.3308, 0.9958, 0.013], ["C", 0.1677, 0.1622, 0.0119], ["C", 0.3307, 0.4931, 0.0139], ["C", 0.5011, 0.8311, 0.0151], ["C", 0.4997, 0.332, 0.0135], ["C", 0.665, 0.6671, 0.0143], ["C", 0.8311, 0.0009, 0.014], ["C", 0.6609, 0.1661, 0.011], ["C", 0.8373, 0.5014, 0.0128], ["C", 0.9972, 0.8341, 0.0123], ["C", 0.0003, 0.3349, 0.0117], ["Si", 0.1672, 0.667, 0.0537], ["Si", 0.3327, 0.9988, 0.0532], ["Si", 0.1669, 0.1654, 0.0528], ["Si", 0.3327, 0.4981, 0.0537], ["Si", 0.5006, 0.8334, 0.0541], ["Si", 0.4997, 0.3326, 0.0535], ["Si", 0.6662, 0.6673, 0.0539], ["Si", 0.8328, 0.9999, 0.0535], ["Si", 0.665, 0.1665, 0.0526], ["Si", 0.8344, 0.4999, 0.0533], ["Si", 0.9993, 0.834, 0.0531], ["Si", 0.0003, 0.334, 0.0528], ["C", 0.1667, 0.5, 0.0667], ["C", 0.3333, 0.8333, 0.0667], ["C", 0.1667, 1.0, 0.0667], ["C", 0.3333, 0.3333, 0.0667], ["C", 0.5, 0.6667, 0.0667], ["C", 0.5, 0.1667, 0.0667], ["C", 0.6667, 0.5, 0.0667], ["C", 0.8333, 0.8333, 0.0667], ["C", 0.6667, 1.0, 0.0667], ["C", 0.8333, 0.3333, 0.0667], ["C", 0.0, 0.6667, 0.0667], ["C", 0.0, 0.1667, 0.0667], ["Si", 0.1667, 0.5, 0.1069], ["Si", 0.3333, 0.8333, 0.1069], ["Si", 0.1667, 1.0, 0.1069], ["Si", 0.3333, 0.3333, 0.1069], ["Si", 0.5, 0.6667, 0.1069], ["Si", 0.5, 0.1667, 0.1069], ["Si", 0.6667, 0.5, 0.1069], ["Si", 0.8333, 0.8333, 0.1069], ["Si", 0.6667, 1.0, 0.1069], ["Si", 0.8333, 0.3333, 0.1069], ["Si", 0.0, 0.6667, 0.1069], ["Si", 0.0, 0.1667, 0.1069], ["C", 0.1667, 0.6667, 0.1202], ["C", 0.3333, 0.0, 0.1202], ["C", 0.1667, 0.1667, 0.1202], ["C", 0.3333, 0.5, 0.1202], ["C", 0.5, 0.8333, 0.1202], ["C", 0.5, 0.3333, 0.1202], ["C", 0.6667, 0.6667, 0.1202], ["C", 0.8333, 0.0, 0.1202], ["C", 0.6667, 0.1667, 0.1202], ["C", 0.8333, 0.5, 0.1202], ["C", 0.0, 0.8333, 0.1202], ["C", 0.0, 0.3333, 0.1202], ["Si", 0.1667, 0.6667, 0.1603], ["Si", 0.3333, 0.0, 0.1603], ["Si", 0.1667, 0.1667, 0.1603], ["Si", 0.3333, 0.5, 0.1603], ["Si", 0.5, 0.8333, 0.1603], ["Si", 0.5, 0.3333, 0.1603], ["Si", 0.6667, 0.6667, 0.1603], ["Si", 0.8333, 0.0, 0.1603], ["Si", 0.6667, 0.1667, 0.1603], ["Si", 0.8333, 0.5, 0.1603], ["Si", 0.0, 0.8333, 0.1603], ["Si", 0.0, 0.3333, 0.1603], ["C", 1.0, 0.5, 0.1735], ["C", 0.1667, 0.8333, 0.1735], ["C", 0.0, 0.0, 0.1735], ["C", 0.1667, 0.3333, 0.1735], ["C", 0.3333, 0.6667, 0.1735], ["C", 0.3333, 0.1667, 0.1735], ["C", 0.5, 0.5, 0.1735], ["C", 0.6667, 0.8333, 0.1735], ["C", 0.5, 1.0, 0.1735], ["C", 0.6667, 0.3333, 0.1735], ["C", 0.8333, 0.6667, 0.1735], ["C", 0.8333, 0.1667, 0.1735], ["Si", 1.0, 0.5, 0.2137], ["Si", 0.1667, 0.8333, 0.2137], ["Si", 0.0, 0.0, 0.2137], ["Si", 0.1667, 0.3333, 0.2137], ["Si", 0.3333, 0.6667, 0.2137], ["Si", 0.3333, 0.1667, 0.2137], ["Si", 0.5, 0.5, 0.2137], ["Si", 0.6667, 0.8333, 0.2137], ["Si", 0.5, 1.0, 0.2137], ["Si", 0.6667, 0.3333, 0.2137], ["Si", 0.8333, 0.6667, 0.2137], ["Si", 0.8333, 0.1667, 0.2137], ["C", 0.1667, 0.6667, 0.2271], ["C", 0.3333, 0.0, 0.2271], ["C", 0.1667, 0.1667, 0.2271], ["C", 0.3333, 0.5, 0.2271], ["C", 0.5, 0.8333, 0.2271], ["C", 0.5, 0.3333, 0.2271], ["C", 0.6667, 0.6667, 0.2271], ["C", 0.8333, 0.0, 0.2271], ["C", 0.6667, 0.1667, 0.2271], ["C", 0.8333, 0.5, 0.2271], ["C", 0.0, 0.8333, 0.2271], ["C", 0.0, 0.3333, 0.2271], ["H", 0.1667, 0.6667, 0.2498], ["H", 0.3333, 0.0, 0.2498], ["H", 0.1667, 0.1667, 0.2498], ["H", 0.3333, 0.5, 0.2498], ["H", 0.5, 0.8333, 0.2498], ["H", 0.5, 0.3333, 0.2498], ["H", 0.6667, 0.6667, 0.2498], ["H", 0.8333, 0.0, 0.2498], ["H", 0.6667, 0.1667, 0.2498], ["H", 0.8333, 0.5, 0.2498], ["H", 0.0, 0.8333, 0.2498], ["H", 0.0, 0.3333, 0.2498], ["O", 0.2033, 0.0819, 0.925], ["O", 0.4005, 0.9098, 0.7913], ["O", 0.6643, 0.3629, 0.6155], ["O", 0.0053, 0.2488, 0.6588], ["Ti", 0.1183, 0.2048, 0.9311], ["O", 0.5263, 0.4982, 0.6157], ["O", 0.9188, 0.6618, 0.7264], ["O", 0.1425, 0.4561, 0.7987], ["P", 0.5921, 0.0971, 0.9098], ["Ti", 0.178, 0.6616, 0.6347], ["Ti", 0.5427, 0.853, 0.7929], ["O", 0.4634, 0.694, 0.8134], ["O", 0.1646, 0.761, 0.8168], ["P", 0.9518, 0.7707, 0.7479], ["P", 0.3364, 0.6475, 0.7411], ["O", 0.4267, 0.0552, 0.9192], ["O", 0.7308, 0.9653, 0.7749], ["O", 0.4147, 0.964, 0.7016], ["O", 0.9492, 0.5009, 0.7803], ["O", 0.6098, 0.9803, 0.8284], ["O", 0.3155, 0.5009, 0.735], ["O", 0.665, 0.8414, 0.9653], ["O", 0.7468, 0.5583, 0.8168], ["O", 0.9975, 0.1709, 0.7087], ["P", 0.1619, 0.3564, 0.6473], ["O", 0.6098, 0.9689, 0.9201], ["O", 0.2423, 0.7191, 0.9292], ["O", 0.4663, 0.6551, 0.9179], ["O", 0.0171, 0.5199, 0.6161], ["O", 0.7026, 0.2434, 0.9166], ["O", 0.6726, 0.3829, 0.9642], ["O", 0.2415, 0.3572, 0.9116], ["P", 0.0908, 0.435, 0.8326], ["O", 0.4953, 0.8313, 0.6684], ["O", 0.2012, 0.5032, 0.6581], ["O", 0.5731, 0.0763, 0.8756], ["O", 0.8015, 0.1437, 0.6173], ["O", 0.1624, 0.3094, 0.9648], ["O", 0.0383, 0.5418, 0.9641], ["P", 0.471, 0.1092, 0.6826], ["O", 0.3044, 0.2695, 0.7138], ["O", 0.7923, 0.0217, 0.6727], ["P", 0.9515, 0.1067, 0.6783], ["P", 0.833, 0.9048, 0.7787], ["O", 0.935, 0.1098, 0.9166], ["O", 0.2399, 0.5402, 0.8468], ["O", 0.0909, 0.9226, 0.7426], ["O", 0.4712, 0.7509, 0.757], ["O", 0.4611, 0.8091, 0.8677], ["O", 0.3728, 0.157, 0.965], ["O", 0.662, 0.8544, 0.6173], ["O", 0.7447, 0.7871, 0.8023], ["O", 0.5249, 0.504, 0.9666], ["O", 0.1442, 0.8118, 0.9656], ["P", 0.5098, 0.9534, 0.853], ["O", 0.9282, 0.7772, 0.8364], ["O", 0.51, 0.9945, 0.6163], ["O", 0.514, 0.2273, 0.7059], ["P", 0.2905, 0.91, 0.8124], ["O", 0.9685, 0.0095, 0.9642], ["P", 0.7684, 0.7031, 0.8289], ["Ti", 0.4314, 0.7778, 0.9407], ["O", 0.82, 0.1563, 0.9656], ["O", 0.3301, 0.1677, 0.6148], ["O", 0.5397, 0.4086, 0.7434], ["O", 0.3735, 0.9626, 0.8423], ["O", 0.802, 0.6512, 0.9665], ["O", 0.044, 0.0217, 0.6169], ["Ti", 0.1617, 0.2992, 0.7304], ["O", 0.9687, 0.7416, 0.7795], ["O", 0.2294, 0.7633, 0.6707], ["O", 0.6588, 0.6984, 0.8494], ["O", 0.3251, 0.6738, 0.6145], ["O", 0.1785, 0.2279, 0.7629], ["Ti", 0.4428, 0.4792, 0.9084], ["O", 0.3558, 0.6503, 0.9691], ["O", 0.4513, 0.2988, 0.9194], ["O", 0.9848, 0.0062, 0.7873], ["P", 0.6617, 0.4967, 0.6301], ["O", 0.3606, 0.1383, 0.7501], ["Ti", 0.1854, 0.0647, 0.7695], ["O", 0.3334, 0.0813, 0.6676], ["P", 0.0953, 0.6817, 0.9434], ["O", 0.8265, 0.819, 0.7511], ["O", 0.2004, 0.6303, 0.7585], ["O", 0.6571, 0.4915, 0.6607], ["P", 0.6682, 0.5195, 0.9526], ["O", 0.9941, 0.5058, 0.8344], ["P", 0.3638, 0.1513, 0.9318], ["Ti", 0.8072, 0.0123, 0.9445], ["O", 0.799, 0.6348, 0.6164], ["O", 0.2548, 0.2911, 0.6558], ["P", 0.0714, 0.4791, 0.7715], ["O", 0.2516, 0.0235, 0.8042], ["O", 0.5976, 0.1314, 0.6657], ["O", 0.1523, 0.3451, 0.6148], ["O", 0.037, 0.3665, 0.7493], ["P", 0.3732, 0.8177, 0.6857], ["Ti", 0.1982, 0.0968, 0.6433], ["Ti", 0.4397, 0.6341, 0.851], ["O", 0.3333, 0.7141, 0.7123], ["P", 0.436, 0.274, 0.7298], ["O", 0.0389, 0.034, 0.6714], ["Ti", 0.953, 0.6276, 0.8118], ["Ti", 0.6545, 0.9972, 0.6387], ["O", 0.4661, 0.9399, 0.9661], ["O", 0.4415, 0.4877, 0.871], ["O", 0.985, 0.6653, 0.9233], ["O", 0.0246, 0.2839, 0.841], ["O", 0.1699, 0.8155, 0.6167], ["O", 0.6575, 0.5448, 0.922]]}, "definitions": "The barrier for holes is the channel's valence edge less the insulator's, and that for electrons is the insulator's conduction edge less the channel's. By our own rule, the glass's valence edge passes over one filled level for every 20 anions, which in oxides usually puts it 0.2 to 0.7 eV under the highest, and with nitrogen can put it further. Its conduction edge passes over up to as many empty levels that are spread over fewer than ten atoms.", "notes_on_the_results": {"known_limit": "Against 12 measured cases on GaN and SiC, ten of this method's conduction edges were within about 0.8 eV, as often high as low. MgO's was about 3 eV too low, and that of an oxide of Al and Ti 1.5 eV too high. So a change in the barrier for electrons between insulators was no better than predicting none. "}, "run_times": ["r²SCAN and HSE06 on the channel's crystal (8 atoms): 8 s on 16 vCPUs (Intel Xeon).", "melt, quench and vibrations of the glass with PET-MAD, 6 runs (109 atoms): 1,399 to 1,584 s each on 4 vCPUs (AMD EPYC, Intel Xeon).", "r²SCAN relaxation of the glass in the DFT code, 6 runs (109 atoms): 301 to 1,093 s each on 16 vCPUs (AMD EPYC, Intel Xeon).", "levels of the glass in the DFT code, once with HSE06 and twice with dielectric-dependent PBE0, 6 runs (109 atoms): 375 to 1,435 s each on 16 vCPUs (AMD EPYC, Intel Xeon).", "melt and quench of the insulator on the channel with PET-MAD, 10 runs (279 atoms): 791 to 1,833 s each on 16 vCPUs (AMD EPYC, Intel Xeon).", "r²SCAN relaxation of the stack in the DFT code, 10 runs (375 atoms): 263 to 806 s each on 16 vCPUs (AMD EPYC, Intel Xeon)."]}